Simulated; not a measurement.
{"formula": "LaPd4ZnAl2", "space_group": "R-3m", "property": "orbital make-up of the electronic states", "method": {"name": "r²SCAN, with Löwdin's projections of the states", "program": "our DFT code", "known_error": "In our tests on 61 crystals, our DFT code and VASP agreed within 0.05 eV on a centre and 1 point on a share nine times in ten, but another choice of orbitals often changes a share by 10 to 60% of itself, and typically moves a centre by 0.1 eV, or by 0.3 for an early metal's d and 0.7 for a metal's p."}, "notes": ["Our DFT code projects the states on free atoms' orbitals, made orthogonal by Löwdin's method, and our own script averages over energy, so counts and shares are approximate.", "A shell's centre is the mean energy of the middle 80% of its filled states, over all its element's atoms, and its marks are the means around their 10% and 90% points. Its count includes its share of the bonds, so a formally empty shell has one too.", "In our tests against measurement (in arXiv:1505.05245 and arXiv:2007.11150), r²SCAN put the d states of Zn and Cd 1.6 to 3.2 eV too high.", "Energies are from the Fermi level, and states are counted down to −12 eV, or −17 for La 5d, Zn 3d and Al 3p. A shell may have gaps between its marks, so its centre is a mean and needn't be a level. Weight in a distant band can pull a mark far out, and the centre too.", "Densities of states are of both spins, and are converged to about 5%, except beside narrow peaks and in dips. Those at the Fermi level are averaged over about 0.1 eV, so beside a steep edge they take in its tail.", "The rest of the states lies in shells that aren't named, such as most elements' outer s, or in no orbital, as between the atoms. Most metals' empty p shells aren't projected on, so their neighbours' counts and shares take in part of that weight.", "The d shell of La is wide enough to take in part of the neighbours' states, so its weight in the filled states and at the Fermi level can be too high.", "The f shell of La is empty in the free atom, so its count is mixed in from other states, and its weight in the filled states and at the Fermi level depends much on the projection."], "values": {"filled_shells": {"La 5d": {"electrons_per_atom": 2.0, "centre_eV": -2.01, "lower_mark_eV": -5.0, "upper_mark_eV": -0.3}, "La 4f": {"electrons_per_atom": 0.2, "centre_eV": -1.9, "lower_mark_eV": -4.3, "upper_mark_eV": -0.2}, "Pd 4d": {"electrons_per_atom": 9.4, "centre_eV": -3.61, "lower_mark_eV": -5.3, "upper_mark_eV": -2.3}, "Zn 3d": {"electrons_per_atom": 10.0, "centre_eV": -7.71, "lower_mark_eV": -8.0, "upper_mark_eV": -6.5}, "Al 3p": {"electrons_per_atom": 2.3, "centre_eV": -3.28, "lower_mark_eV": -6.6, "upper_mark_eV": -0.5}}, "states_at_the_fermi_level_per_eV_per_atom": 0.42, "mean_states_per_eV_per_atom_in_ranges_from_the_fermi_level": {"−1.5 to 0 eV": 0.39, "−0.3 to 0 eV": 0.41, "0 to 0.3 eV": 0.4, "0 to 1.5 eV": 0.46}, "shares_at_the_fermi_level_percent": {"Al 3p": 28, "La 5d": 22, "Pd 4d": 20, "La 4f": 2, "the rest": 27}, "states_at_the_fermi_level_per_eV_per_atom_of_its_element": {"La 5d": 0.76, "La 4f": 0.08, "Pd 4d": 0.17, "Zn 3d": 0.009, "Al 3p": 0.48}}, "structure": {"cell": {"a": 4.266, "c": 26.746}, "sites": [["La", "3a", 0, 0, 0], ["Pd", "6c", 0, 0, 0.1338], ["Pd", "6c", 0, 0, 0.4057], ["Zn", "3b", 0, 0, 0.5], ["Al", "6c", 0, 0, 0.2337]], "relaxed_in": "r²SCAN", "starting_structure": "a calculated one from the Alexandria database"}, "ground_state": {"method": "r²SCAN", "program": "our DFT code", "energy_above_hull_meV_per_atom": 42, "magnetic_order": "none"}, "notes_on_the_results": {"notes": ["Within 1.5 eV of the Fermi level the density of states, per eV and atom and averaged over about 0.1 eV, is highest (0.52) at +0.45 eV. Within 1.5 eV of the Fermi level it is lowest (0.26) at −1.30 eV."]}, "run_times": {"this_property": ["Our DFT code, r²SCAN single point with density of states (8 atoms, 10×10×10 k-mesh, 18×18×18 k-mesh for the density of states): 25 s on 16 vCPUs (AMD EPYC)."]}}